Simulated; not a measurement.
{"formula": "La8Mg2Ag", "space_group": "C2/m", "property": "optical response and colour of a metal", "method": {"name": "r²SCAN", "program": "dft", "known_error": "In our tests on 21 metals, its reflectance near 633 nm missed the measured one by 4 percentage points in the median, but by 19 to 28 in copper, TiN and AuAl₂, and in an earlier test by 38 in VN."}, "notes": ["The spectrum is that of independent particles, without local fields or spin–orbit coupling. The free electrons' damping isn't calculated, but taken as 0.1 eV. The transitions between bands are smeared by 0.1 eV, and their lifetimes, which would smooth peaks and dips, are left out.", "A reflectance is a flat surface's at normal incidence, and the colour is that of its mirror reflection in daylight. They and ε are means over polarisations. The film is free-standing and has that mean ε, and the sunlight is AM1.5G. The sphere is far smaller than the wavelength, and a value for a range is a mean over photon energy.", "r²SCAN misplaces the f levels of La, so the transitions from or to them are unreliable.", "The lowest plasmon is taken as the first energy at which ε₁ rises through zero with an ε₂ under 2, or under 5 if that zero is sharp. The strongest peak of energy loss can lie far higher. Over 8 eV ε₁ often grazes zero, so the plasmon can be many eV wide, and another zero could have counted. Its energy hasn't been tested against measurement."], "structure": {"cell": {"a": 17.081, "b": 5.636, "c": 9.016, "beta": 121.52}, "sites": [["La", "4i", 0.0867, 0, 0.4373], ["La", "4i", 0.1784, 0, 0.9483], ["La", "4i", 0.3668, 0, 0.8228], ["La", "4i", 0.4271, 0, 0.2796], ["Mg", "4i", 0.2708, 0, 0.3901], ["Ag", "2a", 0, 0, 0]], "relaxed_in": "r²SCAN", "starting_structure": "a calculated one from the Alexandria database"}, "values": {"unscreened_plasma_energy_of_free_electrons_eV": 2.45, "least_unscreened_plasma_energy_over_polarisations_eV": 2.22, "polarisation_of_plasmon_and_onset": "in the direction in which the crystal conducts best", "lowest_plasmon_eV": 10.24, "interband_onset_eV": null, "reflectance_percent": {"450 nm": 63, "550 nm": 69, "633 nm": 69, "650 nm": 69}, "permittivity_at_633_nm": {"ε1": -14, "ε2": 22}, "interband_ε2": {"0.5 eV": 100, "0.75 eV": 60, "1 eV": 44, "1.25 eV": 38, "1.5 eV": 33, "2 eV": 21, "3 eV": 8.1, "5 eV": 3.3}, "plasmonic_quality_−ε1/ε2_at_633_nm": 0.62, "colour_CIELAB": {"L*": 87, "a*": -2, "b*": 4, "C*": 5}, "sunlight_absorbed_by_an_opaque_piece_percent": 32, "daylight_through_a_10_nm_film_percent": 23, "width_of_hyperbolic_range_eV": 0.0, "absorption_of_a_small_sphere_in_water_um2_per_um3": {"400 to 700 nm": 18, "700 to 1350 nm": 4.0}, "mean_interband_ε2_from_800_to_2500_nm": 51}, "ground_state": {"method": "r²SCAN", "program": "dft", "energy_above_hull_meV_per_atom": 50, "magnetic_order": "none"}, "notes_on_the_results": {"notes": ["The free electrons' plasma energy is 2.45 eV (2.6 along b, 2.5 at 44° from a and 2.2 at 12° from c). The plasmon is given for light polarised in the direction in which the crystal conducts best. With the transitions between bands, the lowest plasmon lies at 10.24 eV, where that polarisation's ε₁ rises through zero and ε₂, with the free electrons' part, is 0.42.", "For light polarised in the direction in which the crystal conducts best, the ε₂ of the transitions between bands is already over 1 at 0.3 eV, the lowest energy that is looked at, so no onset is given. A clear window, in which it stays under 1 just above the plasmon, is looked for only where the plasmon lies under 5 eV.", "At 633 nm, depending on the polarisation, the reflectance runs from 68 to 71%, a contrast of 3 points.", "The absorption of a small sphere of it in water has no strong, clear peak between 0.5 and 5 eV, but rises to 152 μm² per μm³ by 5 eV. The sphere's plasmon needs ε₁ near −3.5 and a small ε₂.", "From 0.42 eV to 0.53 eV, ε₁ is negative for one polarisation and positive for another. But to count as hyperbolic it has to be larger in size than ε₂ in both, and no such range is 0.05 eV wide. Within that stretch it comes nearest at 0.48 eV, where ε is −39 + 110i at 55° from a and 4.6 + 114i at 24° from c."]}, "run_times": {"this_property": ["r²SCAN single point with independent-particle optics (11 atoms, 200 k-points, 100-point k-mesh for the optics, 260 bands, k·p interpolation between the k-points): 78 s on 16 vCPUs (AMD EPYC)."]}}